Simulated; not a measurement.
{"formula": "Rb2LiPuCl6", "space_group": "Fm-3m", "property": "Bader charges", "method": {"name": "r²SCAN+U (U = 1 eV on Pu), with Bader's analysis of the density", "program": "our DFT code", "known_error": "In our tests on over 100 crystals, our DFT code's and VASP's mean charges of an element differed by 0.01 e in the median, and by about 0.3 e at most, in perchlorates, where our DFT code's match a calculation with all the electrons."}, "notes": ["A Bader charge is not an oxidation state: in a salt it's usually smaller, and in an alloy it also counts how the atoms share the space.", "Our own script averages the atoms' charges, and gives any maximum of the density on a bond between two like atoms of a non-metal or metalloid to those atoms.", "The values leave out spin–orbit coupling.", "The remaining notes are on the crystal's structure and ground state.", "With spin–orbit coupling a gap in r²SCAN+U is usually too narrow, so it needn't be nearer the real one than the gap without.", "r²SCAN+U can choose the wrong magnetic order, or give one to a crystal that really has none."], "caution": "The crystal's structure or ground state is in some doubt; see the notes after the results.", "values": {"mean_charges_e": {"Rb": 0.9, "Li": 0.92, "Pu": 2.03, "Cl": -0.79}, "mean_basin_volumes_Å3": {"Rb": 30.6, "Li": 3.6, "Pu": 19.8, "Cl": 34.1}}, "structure": {"cell": {"a": 10.501}, "sites": [["Rb", "8c", 0.25, 0.25, 0.25], ["Li", "4a", 0, 0, 0], ["Pu", "4b", 0.5, 0.5, 0.5], ["Cl", "24e", 0.2427, 0, 0]], "relaxed_in": "r²SCAN+U (U = 1 eV on Pu)", "starting_structure": "a calculated one from the Alexandria database"}, "ground_state": {"method": "r²SCAN+U", "program": "our DFT code", "energy_above_hull_meV_per_atom": 32, "magnetic_order": "ferromagnetic", "kind_of_order_is_decided_in_this_method": false}, "notes_on_the_results": {"notes": ["The remaining notes are on the crystal's structure and ground state.", "The ground state's moments on plutonium are the spins alone, without the orbital moments that spin–orbit coupling brings. The real moments on plutonium, and their order, may be quite different, or they may vanish.", "The magnetic order is undecided, since the lowest states are too close to rank with confidence. The spins lie 7.4 Å or more apart and hardly couple, so they would be paramagnetic at all but the lowest temperatures.", "An order of the f orbitals shifts atoms by up to 0.01 Å, which is averaged out in the structure that is given."]}, "run_times": {"this_property": ["Our DFT code, r²SCAN+U single point with Bader charges (10 atoms, 128 k-points, spin-polarised): 83 s on 4 vCPUs (Intel Xeon)."]}}